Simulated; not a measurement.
{"formula": "C8H18N12", "space_group": "P-1", "property": "refractive index and optical absorption", "method": {"name": "r²SCAN+rVV10 by independent particles, moved to HSE06's gap, without excitons, local fields, phonons or spin–orbit coupling", "program": "dft", "known_error": "In our tests on three crystals of molecules or rare-gas atoms the refractive index was 6 to 9% too high, partly because their relaxed cells are denser than the measured ones."}, "notes": ["Local fields, which are strong in a molecule or a molecular ion, would lower the index most along its bonds, and can halve the birefringence.", "The onsets rest on HSE06's gap, which is too narrow in such crystals, and leave out excitons, which lower a real edge and so take back much of that error, or reverse it. In our two tests, that gap lay 0.3 and 0.4 eV above the measured edge of absorption.", "Coordinates of k are in the reciprocal axes of the conventional cell.", "The remaining notes are on the crystal's structure and ground state.", "In a crystal of molecules, the gap in r²SCAN+rVV10 was typically 35 to 45% narrower than by G₀W₀ in our tests."], "values": {"refractive_index_at_long_wavelengths": 1.65, "electronic_permittivity": 2.74, "refractive_index_at_589_nm": 1.68, "refractive_index_at_589_nm_by_polarisation": {"at 36° from c": 1.54, "at 23° from a": 1.74, "at 49° from b": 1.74}, "birefringence_at_long_wavelengths": 0.195, "birefringence_at_589_nm": 0.207, "abbe_number": 47, "onset_of_direct_absorption_at_1_per_μm_eV": 4.99, "onset_above_band_gap_eV": 0.01, "onset_of_direct_absorption_at_10_per_μm_eV": 5.53, "direct_absorption_at_589_nm_per_μm": 0, "efficiency_of_an_ideal_solar_cell_0.5_μm_thick_by_direct_absorption_percent": 0.0}, "structure": {"cell": {"a": 8.683, "b": 8.87, "c": 9.462, "alpha": 67.64, "beta": 85.19, "gamma": 71.12}, "sites": [["C", "2i", 0.0472, 0.3452, 0.2289], ["C", "2i", 0.1324, 0.0515, 0.7818], ["C", "2i", 0.1455, 0.4415, 0.2689], ["C", "2i", 0.2649, 0.2355, 0.0782], ["C", "2i", 0.2708, 0.0841, 0.3539], ["C", "2i", 0.3409, 0.3641, 0.0933], ["C", "2i", 0.3801, 0.1877, 0.3616], ["C", "2i", 0.4047, 0.3874, 0.6975], ["H", "2i", 0.0232, 0.5804, 0.8795], ["H", "2i", 0.0353, 0.7606, 0.3823], ["H", "2i", 0.0349, 0.6962, 0.6822], ["H", "2i", 0.0883, 0.1171, 0.1955], ["H", "2i", 0.1079, 0.5771, 0.1943], ["H", "2i", 0.1373, 0.2847, 0.6366], ["H", "2i", 0.1312, 0.431, 0.3873], ["H", "2i", 0.1869, 0.2871, 0.9752], ["H", "2i", 0.1919, 0.0643, 0.4506], ["H", "2i", 0.2825, 0.4951, 0.0135], ["H", "2i", 0.3398, 0.9605, 0.3472], ["H", "2i", 0.3566, 0.117, 0.0804], ["H", "2i", 0.3801, 0.1925, 0.4752], ["H", "2i", 0.4138, 0.1426, 0.8214], ["H", "2i", 0.43, 0.7932, 0.1319], ["H", "2i", 0.4707, 0.3265, 0.072], ["H", "2i", 0.4464, 0.4562, 0.289], ["H", "2i", 0.5056, 0.1313, 0.3355], ["N", "2i", 0.0528, 0.9362, 0.8419], ["N", "2i", 0.0849, 0.1927, 0.6504], ["N", "2i", 0.1443, 0.8136, 0.9658], ["N", "2i", 0.1636, 0.1879, 0.2126], ["N", "2i", 0.2429, 0.6086, 0.5272], ["N", "2i", 0.27, 0.0035, 0.8644], ["N", "2i", 0.2701, 0.4391, 0.6096], ["N", "2i", 0.2718, 0.8538, 0.979], ["N", "2i", 0.3202, 0.3659, 0.249], ["N", "2i", 0.3502, 0.6622, 0.5609], ["N", "2i", 0.4539, 0.5252, 0.6687], ["N", "2i", 0.4796, 0.2269, 0.7932]], "relaxed_in": "r²SCAN+rVV10", "starting_structure": "a measured one from the Crystallography Open Database"}, "ground_state": {"method": "r²SCAN+rVV10", "program": "dft", "energy_above_hull_meV_per_atom": 212, "magnetic_order": "none"}, "notes_on_the_results": {"notes": ["Every transition is moved up by 1.08 eV, which makes the least direct gap 4.99 eV, as in HSE06. That is also its band gap, to within 0.02 eV.", "The transition across r²SCAN+rVV10's least direct gap, at the zone-boundary point k = (0, 0.5, 0), is weak: its Kane energy 2|p|²/m is 0.07 eV, as a mean over polarisations. The first transition at that point whose mean Kane energy is 1 eV or more lies 0.76 eV higher.", "Some polarisation reaches 1 per μm at 4.99 eV, and at 6.16 eV all of them do, a spread of 1.17 eV. The first polarisation lies at 59° from c and the last at 35° from b, 72° apart. In between, the strongest absorption falls back to 0.02 per μm, at 5.20 eV.", "Up to 12 eV, the mean ε₂, smoothed by 0.1 eV, has peaks of 1.7 at 5.8 eV, 2.4 at 7.3 eV and 2.2 at 9.3 eV.", "The remaining notes are on the crystal's structure and ground state.", "Its volume ends 5% smaller than in the measured structure from which it began. The calculation leaves out thermal and zero-point expansion."]}, "run_times": {"this_property": ["HSE06 single point with band energies (76 atoms, 12 k-points, bands at 6 k-points): 31 s on 32 vCPUs (AMD EPYC).", "r²SCAN+rVV10 single point with independent-particle optics (76 atoms, 36 k-points, 276 bands, k·p interpolation between the k-points): 39 s on 16 vCPUs (AMD EPYC).", "r²SCAN+rVV10 single point with independent-particle optics (76 atoms, 36 k-points, 1 k-point for the optics, 109 empty bands): 37 s on 16 vCPUs (AMD EPYC).", "Together these used 37 vCPU-minutes."]}}